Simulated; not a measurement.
{"formula": "Sr5Ga2Sn", "space_group": "I4/mcm", "property": "plasma frequency and Fermi velocity", "method": {"name": "r²SCAN", "program": "The DFT code and BoltzTraP2 26.3.1", "known_error": "In our tests on 28 metals, its plasma frequencies missed the measured ones by 13% in the median and were mostly too high, most of all in the magnets Fe and FeSn, at 1.7 and 2.6 times the measured."}, "notes": ["BoltzTraP2 interpolated the bands from 625 irreducible k-points. The sums over the Fermi surface are at 300 K, without spin–orbit coupling. The plasma frequency is Drude's, unscreened. All electrons are taken to have one mean free path λ, which isn't calculated. Correlations that make electrons heavier are left out.", "These are the figures of the magnetic order that is given, and can change much with that order."], "caution": "The crystal's structure or ground state is in some doubt; see the notes after the results.", "structure": {"cell": {"a": 8.441, "c": 16.102}, "sites": [["Sr", "4c", 0, 0, 0], ["Sr", "16l", 0.1796, 0.6796, 0.1405], ["Ga", "8h", 0.3958, 0.8958, 0], ["Sn", "4a", 0, 0, 0.25]], "relaxed_in": "r²SCAN", "starting_structure": "a calculated one from the Alexandria database"}, "values": {"plasma_frequency_eV": 1.68, "rms_fermi_velocity_1e5_m_per_s": 2.68, "resistivity_times_mean_free_path_1e-16_ohm_m2": 54.8, "lowest_plasma_frequency_eV": 0.95, "highest_plasma_frequency_eV": 1.94, "resistivity_times_mean_free_path_along_best_axis_1e-16_ohm_m2": 42.9, "resistivity_times_mean_free_path_along_worst_axis_1e-16_ohm_m2": 124, "spin_polarisation_of_current_percent": 11}, "ground_state": {"method": "r²SCAN", "program": "dft", "energy_above_hull_meV_per_atom": 8, "magnetic_order": "ferromagnetic", "kind_of_order_is_decided_in_this_method": false}, "notes_on_the_results": {"notes": ["The plasma frequency is 1.94 eV in the ab plane and 0.95 along c, with a root mean square of 1.68.", "The resistivity times λ is 42.9 × 10⁻¹⁶ Ω m² in the ab plane and 124 along c, with a harmonic mean of 54.8.", "The mean plasma frequency is 1.25 eV for the majority spin and 1.12 eV for the minority spin, which add in squares. In these sums the two spins have 0.44 and 0.10 states per eV and atom, with root-mean-square velocities of 2.21 and 4.22 × 10⁵ m/s. With one relaxation time, the current's spin polarisation is 11%, in favour of the majority spin.", "The remaining notes are on the crystal's structure and ground state.", "The magnetic order is undecided, since the lowest states are too close to rank with confidence. DFT often gives a metal weak moments that the real one lacks, so this one's may not be real."]}, "run_times": {"this_property": ["r²SCAN single point with band energies, 9 runs (16 atoms, 147 k-points, spin-polarised): from 19 s (bands at 46 k-points) to 3.6 min (bands at 320 k-points) on 16 vCPUs, summing to 15 min.", "BoltzTraP2, band interpolation and Boltzmann transport, 5 runs (16 atoms): from 3 s (15 bands, 20 irreducible k-points) to 6 s (16 bands, 625 irreducible k-points) on 4 vCPUs (Intel Xeon), summing to 20 s.", "Together these used 4.1 vCPU-hours."]}}